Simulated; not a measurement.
{"formula": "CuCdF4", "space_group": "I4/mcm", "property": "a calculation that gave no result", "of": {"calculation": "magnetocrystalline anisotropy", "settings": {"functional": "r2SCAN", "self-consistent": true}}, "method": {"name": "magnetocrystalline anisotropy, for the crystal as relaxed in r²SCAN+U (U = 3 eV on Cu)", "program": "dft"}, "notes": ["The remaining notes are on the crystal's structure and ground state.", "In our tests on five chlorides and bromides, the gap in r²SCAN with a U was up to 1.5 eV too narrow. We have tested no fluoride, whose gap may be several eV too narrow.", "r²SCAN+U can choose the wrong magnetic order, or give one to a crystal that really has none."], "structure": {"cell": {"a": 5.326, "c": 10.295}, "sites": [["Cu", "4d", 0, 0.5, 0], ["Cd", "4a", 0, 0, 0.25], ["F", "16l", 0.1828, 0.6828, 0.1274]], "relaxed_in": "r²SCAN+U (U = 3 eV on Cu)", "starting_structure": "a measured one from the Crystallography Open Database"}, "ground_state": {"method": "r²SCAN+U", "program": "dft", "energy_above_hull_meV_per_atom": 0, "magnetic_order": "antiferromagnetic"}, "notes_on_the_results": {"notes": ["The anisotropy is not settled, since in a self-consistent run the spins cant by 39°, so that the order is no longer collinear. The finest k-mesh has 75 points, with a smearing of 0.05 eV."]}, "run_times": {"this_calculation": ["r²SCAN single point with force-theorem magnetic anisotropy, stopped by an error (24 atoms, 75 k-points, spin-polarised): 27 s on 16 vCPUs (AMD EPYC).", "r²SCAN single point (24 atoms, 75 k-points, spin-polarised): 28 s on 4 vCPUs (AMD EPYC).", "pymatgen, Ewald sums of magnetic dipoles: 2 s on 4 vCPUs (AMD EPYC).", "r²SCAN+SOC single point, 4 runs (24 atoms, 75 k-points): 71 s to 33 min each on 16 vCPUs (AMD EPYC), summing to 38 min.", "Together these used 10 vCPU-hours."]}}